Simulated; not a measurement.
{"formula": "CrRh2Au", "space_group": "P4/mmm", "property": "relaxed structure and formation energy", "method": {"name": "r²SCAN", "program": "dft", "known_error": "On magnetic metals in our tests, it missed measured formation enthalpies by 0.08 eV per atom and volumes by 2% on average. Its competing phases and elements may have used any of our builds. Put on one zero, their energies agreed within 0.13 meV per atom in nine of ten, but about one magnetic run in fifty ended in another state."}, "notes": ["A learned potential took the relaxation's first steps, and DFT finished it. No distortion of lower symmetry was looked for, except any that an order of spins or orbitals brings, so the crystal may be unstable against one.", "The values with spin–orbit coupling rest on a further run, with no atom moved and the spins started along c. All the others leave it out.", "The hull is built from a list of measured and predicted phases of these elements, in the same method. Most of those were relaxed by a learned potential and then loosely by DFT, which in a few left the potential's cell as it was.", "In our tests the cohesive energies of 22 transition metals missed by 0.4 eV per atom on average, and a compound carries its elements' errors in proportion.", "The states at the Fermi level are averaged over about 0.1 eV.", "The formation energy is relative to antiferromagnetic bcc Cr, fcc Rh and fcc Au.", "Our list of phases has no other structure of this formula, so none was compared.", "r²SCAN puts the magnetic metals Cr, Fe and Co too low in energy beside many of their compounds, so one that has been made can seem unstable, most of all where that element is among its competing phases. In our tests, the formation energies of CoSb, Co₂P, Zr₂Co, HfCo₂, FeGe, FeSi and Cr₃Si lay about 0.1 to 0.2 eV per atom above measured ones, but those of Pt's alloys with Cr or Fe (CrPt₃, FePt, FePt₃ and Fe₃Pt) lay about as far below.", "r²SCAN can give a metal moments that are too large, or that the real one lacks, and can choose the wrong order."], "values": {"formation_energy_eV_per_atom": -0.052, "energy_above_hull_meV_per_atom": 82, "cohesive_energy_eV_per_atom": 4.5, "band_gap_eV": 0.0, "states_at_fermi_level_per_eV_per_atom": 0.8, "unenhanced_sommerfeld_coefficient_mJ_per_K2_per_mol_of_atoms": 1.88, "density_g_per_cm3": 13.02, "volume_Å3_per_atom": 14.5, "magnetic_order": "antiferromagnetic", "kind_of_order_is_decided_in_this_method": true, "net_moment_μB_per_formula_unit": 0.0, "formation_energy_with_spin_orbit_eV_per_atom": -0.06, "band_gap_with_spin_orbit_eV": 0.0, "states_at_fermi_level_with_spin_orbit_per_eV_per_atom": 0.81, "dimensions_of_bonding": 3, "is_polar": false, "nearest_neighbours_Å": {"Cr–Rh": 2.61, "Au–Au": 2.73}, "neighbours": {"Cr": "8 Rh at 2.61 Å and 4 Cr at 2.73 Å [cuboctahedron]", "Rh": "4 Cr at 2.61 Å, 4 Rh at 2.73 Å and 4 Au at 2.88 Å [cuboctahedron]", "Au": "4 Au at 2.73 Å and 8 Rh at 2.88 Å [cuboctahedron]"}, "shortest_distances_of_other_pairs_Å": {"Cr–Au": 3.89}, "lowest_mixture_of_other_formulas": [{"formula": "CrRh3", "space_group": "Pm-3m", "share_of_atoms": 0.667, "formation_energy_eV_per_atom": -0.155, "structure_is_from": "the Materials Project"}, {"formula": "CrAu4", "space_group": "I4/m", "share_of_atoms": 0.278, "formation_energy_eV_per_atom": -0.08, "structure_is_from": "the Materials Project"}, {"formula": "CrAu", "space_group": "P4/mmm", "share_of_atoms": 0.056, "formation_energy_eV_per_atom": -0.147, "structure_is_by_analogy": true}], "energy_above_that_mixture_meV_per_atom": 82}, "structure": {"cell": {"a": 2.729, "c": 7.79}, "sites": [["Cr", "1a", 0, 0, 0], ["Rh", "2h", 0.5, 0.5, 0.2247], ["Au", "1b", 0, 0, 0.5]], "relaxed_in": "r²SCAN", "before_relaxation": {"source": "a calculated one from the Alexandria database", "space_group": "P4/mmm", "cell": {"a": 2.74, "c": 7.745}, "sites": [["Cr", "1a", 0, 0, 0], ["Rh", "2h", 0.5, 0.5, 0.2172], ["Au", "1b", 0, 0, 0.5]]}}, "run_times": {"relaxation_and_ground_state": ["The learned potential PET-OMat, first guess at the structure, which DFT may not use (4 atoms): 7 s on 4 vCPUs (Intel Xeon).", "r²SCAN single point, 21 runs: from 9 s (4 atoms, 726 k-points, light settings) to 40 s (16 atoms, 200 k-points, spin-polarised, light settings) on 4 vCPUs (Intel Xeon), summing to 6.4 min.", "r²SCAN single point, 4 runs (spin-polarised): from 11 s (8 atoms, 2,304 k-points) to 68 s (16 atoms, 192 k-points, light settings) on 16 vCPUs, summing to 2.6 min.", "r²SCAN relaxation (4 atoms, 726 k-points, spin-polarised, 7 steps): 32 s on 4 vCPUs (Intel Xeon).", "r²SCAN relaxation, 4 runs (spin-polarised, 6 steps): from 21 s (4 atoms, 3,468 k-points) to 69 s (8 atoms, 2,304 k-points) on 16 vCPUs (Intel Xeon), summing to 2.5 min.", "r²SCAN single point with band energies (8 atoms, 2,304 k-points, bands at 172 k-points, spin-polarised): 43 s on 16 vCPUs (Intel Xeon).", "r²SCAN single point with density of states (8 atoms, 243 k-points, 1,944-point k-mesh for the density of states, spin-polarised): 9 s on 16 vCPUs (AMD EPYC).", "r²SCAN+SOC single point with density of states (8 atoms, 243 k-points, 1,944-point k-mesh for the density of states): 77 s on 16 vCPUs (Intel Xeon).", "Together these used 2.4 vCPU-hours."]}}